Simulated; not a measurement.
{"formula": "WAl4", "space_group": "Cm", "property": "relaxed structure and ground state", "method": {"name": "BEEF-vdW", "program": "VASP 6.6.1", "in_general": "The crystal is relaxed with density functional theory in VASP, a plane-wave PAW code, using BEEF-vdW, a nonlocal van der Waals functional that was trained on molecules, solids and surfaces, with spin. DFT starts from a learned potential's guess (PET-MAD or PET-OMat) where that lies near the starting structure, and from the starting structure too where the guess goes far. A few collinear magnetic orders are tried wherever a moment survives, and the relaxation keeps the starting symmetry unless such an order lowers it. All this is at 0 K, for perfectly ordered crystals, without zero-point energy, spin–orbit coupling or a Hubbard U. VASP gives the energies, forces and stresses, and our own optimiser moves the atoms and the cell, with the stress corrected for the finite cutoff."}, "structure": {"cell": {"a": 5.272, "b": 17.789, "c": 5.232, "beta": 99.97}, "sites": [["W", "2a", 0, 0, 0], ["W", "4b", 0.1632, 0.3636, 0.6647], ["Al", "2a", 0.4856, 0, 0.8398], ["Al", "2a", 0.8458, 0, 0.4796], ["Al", "4b", 0.1778, 0.1187, 0.7776], ["Al", "4b", 0.3037, 0.2343, 0.4115], ["Al", "4b", 0.3149, 0.3756, 0.1889], ["Al", "4b", 0.3352, 0.077, 0.3043], ["Al", "4b", 0.4689, 0.2498, 0.9236]], "relaxed_in": "BEEF-vdW", "starting_structure": "a calculated one from the Materials Project", "before_relaxation": {"space_group": "Cm", "cell": {"a": 5.238, "b": 17.684, "c": 5.199, "beta": 99.7}, "sites": [["W", "2a", 0, 0, 0], ["W", "4b", 0.1607, 0.3634, 0.6632], ["Al", "2a", 0.486, 0, 0.8409], ["Al", "2a", 0.8436, 0, 0.4792], ["Al", "4b", 0.1753, 0.1183, 0.7773], ["Al", "4b", 0.2987, 0.2342, 0.4128], ["Al", "4b", 0.3148, 0.3754, 0.1868], ["Al", "4b", 0.3345, 0.077, 0.3039], ["Al", "4b", 0.4672, 0.2497, 0.9216]]}}, "values": {"volume_Å3_per_atom": 16.11, "density_g_per_cm3": 6.02, "formation_energy_eV_per_atom": -0.142, "band_gap_eV": 0.0, "magnetic_order": "none"}, "notes_on_the_results": {"notes": ["Relaxed WAl₄: space group Cm, 15 atoms in the primitive cell, 16.11 Å³ per atom, 6.02 g/cm³", "Neighbours: W1 has 10 Al at 2.56 to 2.83 Å and 2 W at 3.32 Å. W2 has 11 Al at 2.56 to 2.84 Å and 1 W at 3.32 Å. Al1 and Al2 have 9 Al at 2.65 to 3.19 Å and 4 W at 2.70 to 2.84 Å. Al3 has 8 Al at 2.65 to 3.12 Å and 3 W (1 at 2.66, 1 at 2.69 and 1 at 2.74 Å). Al4 has 9 Al at 2.68 to 3.28 Å and 2 W at 2.74 and 2.82 Å. Al5 has 10 Al at 2.67 to 3.33 Å and 3 W (1 at 2.68, 1 at 2.73 and 1 at 2.75 Å). Al6 has 2 W at 2.56 Å and 10 Al at 2.74 to 3.19 Å [distorted icosahedron]. Al7 has 9 Al at 2.64 to 3.06 Å and 2 W at 2.73 and 2.79 Å.", "Formation energy: −0.142 eV per atom, from bcc W (space group Im-3m) and fcc Al (space group Fm-3m).", "Magnetism: no moments survive from a start with parallel spins.", "Band gap (BEEF-vdW): none, so it is a metal. The density of states at the Fermi level, averaged over about 0.1 eV, is 0.37 per eV per atom."]}, "run_times": {"this_calculation": ["VASP, BEEF-vdW single point, 2 runs (15 atoms): 45 s (24 k-points, spin-polarised, light settings) and 1.8 min (224 k-points) on 32 vCPUs (AMD EPYC).", "The learned potential PET-OMat, finite-difference Hessian to precondition DFT's relaxation (15 atoms): 14 s on 4 vCPUs (AMD EPYC).", "VASP, BEEF-vdW relaxation (15 atoms, 108 k-points, 6 steps): 4.7 min on 32 vCPUs (AMD EPYC).", "VASP, BEEF-vdW single point with band energies (15 atoms, 224 k-points, bands at 172 k-points): 3.0 min on 32 vCPUs (AMD EPYC).", "Together these used 5.5 vCPU-hours."]}}